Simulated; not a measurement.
{"formula": "MnRh2Ir5", "space_group": "I4/mmm", "property": "plasma frequency and Fermi velocity", "method": {"name": "r²SCAN", "program": "The DFT code and BoltzTraP2 26.3.1", "known_error": "In our tests on 28 metals, its plasma frequencies missed the measured ones by 13% in the median and were mostly too high, most of all in the magnets Fe and FeSn, at 1.7 and 2.6 times the measured."}, "notes": ["BoltzTraP2 interpolated the bands from 3159 irreducible k-points. The sums over the Fermi surface are at 300 K, without spin–orbit coupling. The plasma frequency is Drude's, unscreened. All electrons are taken to have one mean free path λ, which isn't calculated. Correlations that make electrons heavier are left out.", "These are the figures of the magnetic order that is given, and can change much with that order.", "The remaining notes are on the crystal's structure and ground state.", "r²SCAN can give a metal moments that are too large, or that the real one lacks, and can choose the wrong order."], "values": {"plasma_frequency_eV": 5.84, "rms_fermi_velocity_1e5_m_per_s": 4.3, "resistivity_times_mean_free_path_1e-16_ohm_m2": 6.93, "lowest_plasma_frequency_eV": 4.38, "highest_plasma_frequency_eV": 6.44, "resistivity_times_mean_free_path_along_best_axis_1e-16_ohm_m2": 5.9, "resistivity_times_mean_free_path_along_worst_axis_1e-16_ohm_m2": 10.6, "spin_polarisation_of_current_percent": 18}, "structure": {"cell": {"a": 3.814, "c": 15.328}, "sites": [["Mn", "2a", 0, 0, 0], ["Rh", "4e", 0, 0, 0.2495], ["Ir", "2b", 0, 0, 0.5], ["Ir", "8g", 0, 0.5, 0.1245]], "relaxed_in": "r²SCAN", "starting_structure": "a calculated one from the Alexandria database"}, "ground_state": {"method": "r²SCAN", "program": "dft", "energy_above_hull_meV_per_atom": 18, "magnetic_order": "ferromagnetic"}, "notes_on_the_results": {"notes": ["The plasma frequency is 6.44 eV in the ab plane and 4.38 along c, with a root mean square of 5.84.", "The resistivity times λ is 5.90 × 10⁻¹⁶ Ω m² in the ab plane and 10.6 along c, with a harmonic mean of 6.93.", "The mean plasma frequency is 4.49 eV for the majority spin and 3.73 eV for the minority spin, which add in squares. In these sums the two spins have 0.56 and 0.42 states per eV and atom, with root-mean-square velocities of 4.38 and 4.18 × 10⁵ m/s. With one relaxation time, the current's spin polarisation is 18%, in favour of the majority spin."]}, "run_times": {"this_property": ["r²SCAN single point with band energies, 17 runs (8 atoms, 784 k-points, spin-polarised): from 11 s (bands at 72 k-points) to 26 s (bands at 456 k-points) on 16 vCPUs (AMD EPYC), summing to 5.5 min.", "BoltzTraP2, band interpolation and Boltzmann transport, 5 runs (8 atoms, 23 bands): from 10 s (72 irreducible k-points) to 1.7 min (3,159 irreducible k-points) on 4 vCPUs (AMD EPYC), summing to 2.6 min.", "Together these used 99 vCPU-minutes."]}}